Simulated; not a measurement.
{"formula": "SrIrBN", "space_group": "P4/nmm", "property": "electric field gradients and quadrupole couplings", "method": {"name": "r²SCAN", "program": "dft", "known_error": "These runs use's own PAW data, which differ from the ground state's."}, "notes": ["The gradients are for atoms at rest. Vzz is the tensor's principal value of largest size. A coupling is the size of eQVzz/h, for the isotope's tabulated quadrupole moment Q (Stone, IAEA, INDC(NDS)-0833, 2021).", "Spin–orbit coupling is left out, which can move the gradients at and beside Ir. In our tests it moved some heavy elements' by next to nothing, and Bi's in Bi₂Se₃ by over half."], "caution": "Some of these results are doubtful; see the notes after them.", "structure": {"origin_choice": 2, "cell": {"a": 3.773, "c": 8.056}, "sites": [["Sr", "2c", 0.25, 0.25, 0.3397], ["Ir", "2a", 0.75, 0.25, 0], ["B", "2c", 0.25, 0.25, 0.8389], ["N", "2c", 0.25, 0.25, 0.6666]], "relaxed_in": "r²SCAN", "starting_structure": "a calculated one from the Alexandria database"}, "values": {"sites": {"Sr": {"Vzz_1e21_V_per_m2": 2.33, "asymmetry": 0.0, "isotope": "87Sr", "quadrupole_coupling_size_MHz": 17.2, "highest_NQR_line_MHz": 2.87}, "Ir": {"Vzz_1e21_V_per_m2": 14.9, "asymmetry": 0.0, "Vzz_axis": "along c", "isotope": "191Ir", "quadrupole_coupling_size_MHz": 293, "highest_NQR_line_MHz": 147}, "B": {"Vzz_1e21_V_per_m2": -2.03, "asymmetry": 0.0, "isotope": "11B", "quadrupole_coupling_size_MHz": 2.0, "highest_NQR_line_MHz": 0.998}, "N": {"Vzz_1e21_V_per_m2": -1.56, "asymmetry": 0.0, "isotope": "14N", "quadrupole_coupling_size_MHz": 0.77, "highest_NQR_line_MHz": 0.577}}}, "ground_state": {"method": "r²SCAN", "program": "dft", "energy_above_hull_meV_per_atom": 75, "magnetic_order": "none"}, "notes_on_the_results": {"notes": ["At Ir, a coarser mesh of k-points changes the gradient by 8%.", "By Löwdin's projections in the DFT code, Ir's d orbitals hold 7.93 electrons, and dxy + dx²−y² − (dxz + dyz)/2 − dz² is −0.35, with z along the axis of Vzz. These counts move charge from anions to cations, so they compare only between sites with like neighbours, and to about 0.03 electron. A positive imbalance makes Vzz more positive, but uneven p orbitals, which aren't counted, often outweigh it.", "The gradient at Ir is less sure than the known error says.", "At Sr, B and N, a coarser mesh of k-points may change the gradient by up to a quarter, or by 0.04 × 10²¹ V/m² where it is small."]}, "run_times": {"this_property": ["r²SCAN single point with electric field gradients (8 atoms, 3,388 k-points): 54 s on 4 vCPUs (Intel Xeon).", "r²SCAN single point with electric field gradients on a coarser k-mesh as a check (8 atoms, 1,620 k-points): 15 s on 4 vCPUs (Intel Xeon).", "r²SCAN single point (8 atoms, 726 k-points): 13 s on 4 vCPUs (AMD EPYC).", "Together these used 5.5 vCPU-minutes."]}}